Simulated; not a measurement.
{"formula": "GdTa7O19", "space_group": "P-6c2", "property": "surface energy and band edges", "of": {"face": "(1 0 -1 1)", "terminations": ["Ta (out of TaO), with GdO2 (out of GdTaO3) at 0.19 Å, O at 0.40 Å, 2 O (out of 3 O) at 0.56 Å and O at 0.88 Å beneath it as cut", "O (out of 3 O), with TaO (out of GdTaO3) at 0.27 Å, O (out of TaO) at 0.53 Å and TaO at 1.00 Å beneath it as cut"]}, "method": {"name": "r²SCAN on a slab", "program": "dft"}, "notes": ["The cut isn't flat, but goes round some atoms.", "The cut breaks 13.2 Ta–O (1.98 to 2.45 Å) and 3.1 Gd–O (2.41 to 2.62 Å) bonds per nm², for the two new faces together.", "The slab's two sides differ, so its energy and stress are their means, and any pair of numbers is in the order of the terminations.", "The slab is bare and stoichiometric. A learned potential (PET-OMat, with Tb for Gd) chose its cut.", "The values leave out spin–orbit coupling.", "The remaining notes are on the crystal's structure and ground state.", "In a wide-gap oxide of Ti, V, Nb, Ta, Mo or W, the gap in r²SCAN is typically 0 to 15% below the measured edge of absorption, by our tests.", "With spin–orbit coupling a gap in r²SCAN is usually too narrow, so it needn't be nearer the real one than the gap without.", "r²SCAN can choose the wrong magnetic order, or give one to a crystal that really has none."], "caution": "Some of these results are doubtful; see the notes after them.", "structure": {"cell": {"a": 6.219, "c": 19.933}, "sites": [["Gd", "2a", 0, 0, 0], ["Ta", "2c", "1/3", "2/3", 0], ["Ta", "12l", 0.0268, 0.3338, 0.1559], ["O", "4g", 0, 0, 0.1315], ["O", "4h", "1/3", "2/3", 0.1669], ["O", "6k", 0.044, 0.2899, 0.25], ["O", "12l", 0.0969, 0.3809, 0.0563], ["O", "12l", 0.4205, 0.0871, 0.6534]], "relaxed_in": "r²SCAN", "starting_structure": "a calculated one from the Materials Project", "slab": {"atoms": 162, "thickness_A": 15.6, "surface_cell": {"a": 6.22, "b": 20.88, "gamma": 81.4}}}, "values": {"mean_surface_energy_J_per_m2": null, "ionisation_energy_eV": null, "electron_affinity_eV": null}, "ground_state": {"method": "r²SCAN", "program": "dft", "energy_above_hull_meV_per_atom": 0, "magnetic_order": "ferromagnetic", "kind_of_order_is_decided_in_this_method": false}, "notes_on_the_results": {"notes": ["As cut, the slab has an electric field inside, from a polar cut or from charge that passes between its sides, and it wasn't relaxed. Another termination of this face needn't have one. Such a field tilts a slab's levels, and makes its energy depend on its thickness. So its figures are unreliable, and none is given as a value.", "The remaining notes are on the crystal's structure and ground state.", "The magnetic order is undecided, since the lowest states are too close to rank with confidence.", "The ground state's band edges weren't searched for again with spin–orbit coupling, so its gap with that may be too wide."], "on_the_method": {"known_error": "None applies, since it gives no value."}}, "run_times": {"this_property": ["The learned potential PET-OMat, first guess at the structure, which DFT may not use (54 atoms): 9 s on 4 vCPUs (Intel Xeon).", "The learned potential PET-OMat, screening and relaxations of candidate slabs, 10 runs: from 11 s (at most 96 atoms) to 12 min (at most 200 atoms, 5 faces) on 16 vCPUs, summing to 39 min.", "r²SCAN single point, 14 runs (spin-polarised): from 48 s (54 atoms, 24 k-points) to 25 min (270 atoms, 4 k-points, cell with vacuum) on 16 vCPUs (AMD EPYC), summing to 2.4 h.", "r²SCAN single point, 6 runs (spin-polarised): from 5.3 min (54 atoms, 351 k-points) to 75 min (270 atoms, 27 k-points, cell with vacuum) on 32 vCPUs, summing to 3.0 h.", "r²SCAN single point, 4 runs (54 atoms, spin-polarised): from 1.7 min (20 k-points) to 10 min (40 k-points) on 4 vCPUs, summing to 18 min.", "r²SCAN relaxation in a fixed cell, 2 runs (3 k-points, spin-polarised, cell with vacuum, 8 steps): 3.0 min (108 atoms) and 6.3 min (162 atoms) on 16 vCPUs.", "r²SCAN single point with band energies, 2 runs (spin-polarised): 33 s (54 atoms, 32 k-points, bands at 1 k-point) and 7.8 min (162 atoms, 4 k-points, bands at 11 k-points, cell with vacuum) on 16 vCPUs (AMD EPYC).", "r²SCAN single point with band energies (54 atoms, 9 k-points, bands at 1 k-point, spin-polarised): 54 s on 4 vCPUs (AMD EPYC).", "HSE06 single point with band energies (54 atoms, 9 k-points, bands at 1 k-point, spin-polarised): 48 s on 32 vCPUs (AMD EPYC).", "HSE06 single point (108 atoms, 2 k-points, spin-polarised, cell with vacuum): 5.3 min on 16 vCPUs (AMD EPYC).", "r²SCAN single point, out of memory, 2 runs (270 atoms, 27 k-points, spin-polarised, cell with vacuum): 14 to 16 s each on 16 vCPUs.", "Together these used 153 vCPU-hours.", "These runs were for 7 cuts of its faces together."]}}